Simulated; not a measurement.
{"series": "1.8 guests per nm² at the asymmetric 52.2° boundary (3 -4 0)/(2 -11 10) (Σ75) of Ir (fcc)", "what_changes": "the guest", "about": "These values are gathered from the members' own records, and the series may have further members that aren't given here. A pair of members is compared in the methods that have both. The methods disagree on it if two put it in opposite orders, each by more than any stated margin, and it's otherwise too close to tell if one is within that margin. Signs are counted likewise. A percentage is null where the mean size is within the margin. Agreement between methods doesn't show that they're right.", "quantities": [{"quantity": "the added specific resistance at 300 K, in fΩ m²", "methods_and_checks": ["Plane-wave DFT, of one flat boundary in a small repeat, which r²SCAN relaxed from learned potentials' proposals. Clean, it has about 0.59 fΩ m² in r²SCAN. A resistance is from the Landauer transmission, and leaves out the perfect crystals' ballistic one. We found no usable measurement of what a known amount of an impurity adds to a boundary's resistance. On elemental metals' clean boundaries this method missed its lab check, as in earlier studies, since real polycrystals resisted up to several times as much. These energies haven't been compared with measurements."], "members": [{"member": "C", "r²SCAN": 0.024, "PBEsol": 0.026, "LAK": 0.023, "PBEsol+SOC": 0.022}, {"member": "O", "note": "The host has changed its form, which the added resistance includes. With the guests taken out again, r²SCAN relaxes it to 0.86 eV a repeat above the clean form, where it has 0.614 fΩ m² against the clean form's 0.587.", "r²SCAN": 0.066, "PBEsol": 0.064, "LAK": 0.07, "PBEsol+SOC": 0.066}], "agreement": {"margin": 0.009, "all methods": {"on_each_member's_sign": {"agree": 2, "disagree": 0}, "on_each_pair's_order": {"agree": 1, "disagree": 0}}, "PBEsol against r²SCAN": {"on_each_member's_sign": {"agree": 2, "disagree": 0}, "on_each_pair's_order": {"agree": 1, "disagree": 0}, "mean_difference": 0.0, "mean_absolute_difference_as_percent_of_the_mean_size": 4.4, "mean_absolute_difference_in_changes_between_members_as_percent_of_their_mean_size": 9.5}, "LAK against r²SCAN": {"on_each_member's_sign": {"agree": 2, "disagree": 0}, "on_each_pair's_order": {"agree": 1, "disagree": 0}, "mean_difference": 0.0015, "mean_absolute_difference_as_percent_of_the_mean_size": 5.6, "mean_absolute_difference_in_changes_between_members_as_percent_of_their_mean_size": 11.9}, "PBEsol+SOC against r²SCAN": {"on_each_member's_sign": {"agree": 2, "disagree": 0}, "on_each_pair's_order": {"agree": 1, "disagree": 0}, "mean_difference": -0.001, "mean_absolute_difference_as_percent_of_the_mean_size": 2.2, "mean_absolute_difference_in_changes_between_members_as_percent_of_their_mean_size": 4.8}}}, {"quantity": "the segregation energy from the bulk, in eV for each guest, which favours the boundary if negative", "methods_and_checks": ["Plane-wave DFT, of one flat boundary in a small repeat, which r²SCAN relaxed from learned potentials' proposals. Clean, it has about 0.59 fΩ m² in r²SCAN. A resistance is from the Landauer transmission, and leaves out the perfect crystals' ballistic one. We found no usable measurement of what a known amount of an impurity adds to a boundary's resistance. On elemental metals' clean boundaries this method missed its lab check, as in earlier studies, since real polycrystals resisted up to several times as much. These energies haven't been compared with measurements."], "members": [{"member": "C", "r²SCAN": -1.86, "PBEsol": -1.78, "RPBE": -1.62}, {"member": "O", "note": "The host has changed its form, which the added resistance includes. With the guests taken out again, r²SCAN relaxes it to 0.86 eV a repeat above the clean form, where it has 0.614 fΩ m² against the clean form's 0.587.", "r²SCAN": -2.11, "PBEsol": -2.23, "RPBE": -1.98}], "agreement": {"margin": 0.1, "all methods": {"on_each_member's_sign": {"agree": 2, "disagree": 0}, "on_each_pair's_order": {"agree": 1, "disagree": 0}}, "PBEsol against r²SCAN": {"on_each_member's_sign": {"agree": 2, "disagree": 0}, "on_each_pair's_order": {"agree": 1, "disagree": 0}, "mean_difference": -0.02, "mean_absolute_difference_as_percent_of_the_mean_size": 5.0, "mean_absolute_difference_in_changes_between_members_as_percent_of_their_mean_size": 80.0}, "RPBE against r²SCAN": {"on_each_member's_sign": {"agree": 2, "disagree": 0}, "on_each_pair's_order": {"agree": 1, "disagree": 0}, "mean_difference": 0.185, "mean_absolute_difference_as_percent_of_the_mean_size": 9.3, "mean_absolute_difference_in_changes_between_members_as_percent_of_their_mean_size": 44.0}}}]}